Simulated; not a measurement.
{"formula": "Sc5MgAl6", "space_group": "Immm", "property": "optical response and colour of a metal", "method": {"name": "r²SCAN", "program": "dft", "known_error": "In our tests on 21 metals, its reflectance near 633 nm missed the measured one by 4 percentage points in the median, but by 19 to 28 in copper, TiN and AuAl₂, and in an earlier test by 38 in VN."}, "notes": ["The spectrum is that of independent particles, without local fields or spin–orbit coupling. The free electrons' damping isn't calculated, but taken as 0.1 eV. The transitions between bands are smeared by 0.1 eV, and their lifetimes, which would smooth peaks and dips, are left out.", "A reflectance is a flat surface's at normal incidence, and the colour is that of its mirror reflection in daylight. They and ε are means over polarisations. The film is free-standing and has that mean ε, and the sunlight is AM1.5G. The sphere is far smaller than the wavelength, and a value for a range is a mean over photon energy.", "The lowest plasmon is taken as the first energy at which ε₁ rises through zero with an ε₂ under 2, or under 5 if that zero is sharp. The strongest peak of energy loss can lie far higher. Over 8 eV ε₁ often grazes zero, so the plasmon can be many eV wide, and another zero could have counted. Its energy hasn't been tested against measurement."], "values": {"unscreened_plasma_energy_of_free_electrons_eV": 2.9, "least_unscreened_plasma_energy_over_polarisations_eV": 2.43, "polarisation_of_plasmon_and_onset": "along a", "lowest_plasmon_eV": 14.46, "interband_onset_eV": null, "reflectance_percent": {"450 nm": 58, "550 nm": 58, "633 nm": 59, "650 nm": 60}, "permittivity_at_633_nm": {"ε1": -0.59, "ε2": 28}, "interband_ε2": {"0.5 eV": 50, "0.75 eV": 26, "1 eV": 21, "1.25 eV": 28, "1.5 eV": 34, "2 eV": 27, "3 eV": 15, "5 eV": 8.3}, "plasmonic_quality_−ε1/ε2_at_633_nm": 0.02, "colour_CIELAB": {"L*": 81, "a*": 0, "b*": 1, "C*": 1}, "sunlight_absorbed_by_an_opaque_piece_percent": 42, "daylight_through_a_10_nm_film_percent": 18, "width_of_hyperbolic_range_eV": 0.0, "absorption_of_a_small_sphere_in_water_um2_per_um3": {"400 to 700 nm": 13, "700 to 1350 nm": 3.7}, "mean_interband_ε2_from_800_to_2500_nm": 29}, "structure": {"cell": {"a": 4.704, "b": 6.853, "c": 14.169}, "sites": [["Sc", "2a", 0, 0, 0], ["Sc", "4i", 0, 0, 0.3396], ["Sc", "4j", 0.5, 0, 0.1675], ["Mg", "2d", 0.5, 0, 0.5], ["Al", "4h", 0, 0.2559, 0.5], ["Al", "8l", 0, 0.248, 0.1675]], "relaxed_in": "r²SCAN", "starting_structure": "a calculated one from the Alexandria database"}, "ground_state": {"method": "r²SCAN", "program": "dft", "energy_above_hull_meV_per_atom": 53, "magnetic_order": "none"}, "notes_on_the_results": {"notes": ["The free electrons' plasma energy is 2.90 eV (3.3 along a, 2.9 along b and 2.4 along c). The plasmon is given for light polarised along a, where the crystal conducts best. That polarisation's ε₁ first rises through zero at 0.80 eV, but with an ε₂ of 18 that is too damped to count as a plasmon. The lowest zero that is sharp, or has little loss, is the plasmon at 14.46 eV.", "Up to 8 eV, the mean ε₂ of the transitions between bands has a local peak of 34 at 1.5 eV. For light polarised along a, the ε₂ of the transitions between bands is already over 1 at 0.3 eV, the lowest energy that is looked at, so no onset is given. A clear window, in which it stays under 1 just above the plasmon, is looked for only where the plasmon lies under 5 eV.", "At 633 nm, by axis, ε is 2.3 + 28i along a, −3.8 + 26i along b and −0.33 + 28i along c. Depending on the polarisation, it reflects 58% along a, 61% along b and 59% along c, a contrast of 3 points.", "The absorption of a small sphere of it in water has no strong, clear peak between 0.5 and 5 eV, but rises to 65 μm² per μm³ by 5 eV. The sphere's plasmon needs ε₁ near −3.5 and a small ε₂.", "From 1.74 eV to 2.16 eV, ε₁ is negative for one polarisation and positive for another, and that is the widest of several such stretches. But to count as hyperbolic it has to be larger in size than ε₂ in both, and no such range is 0.05 eV wide. Within that stretch it comes nearest at 1.88 eV, where ε is 3.5 + 29i along a, −3.5 + 29i along b and 1.3 + 30i along c.", "The remaining notes are on the crystal's structure and ground state.", "The crystal's relaxation began in space group C2/m with 12 atoms in the primitive cell, and ended within 0.03 Å of the higher symmetry of space group Immm."]}, "run_times": {"this_property": ["r²SCAN single point with independent-particle optics (12 atoms, 243 k-points, 134 bands, k·p interpolation between the k-points): 43 s on 16 vCPUs (AMD EPYC)."]}}